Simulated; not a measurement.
{"formula": "V4W2Zn3C3", "space_group": "C2/c", "property": "electric field gradients and quadrupole couplings", "method": {"name": "r²SCAN", "program": "dft", "known_error": "In our tests on 74 crystals, 83 quadrupole couplings of various elements lay typically 10% from the measured ones, and within 25% four times in five, though small ones can be far off."}, "notes": ["The gradients are for atoms at rest. Vzz is the tensor's principal value of largest size. A coupling is the size of eQVzz/h, for the isotope's tabulated quadrupole moment Q (Stone, IAEA, INDC(NDS)-0833, 2021). A site's number counts its element's sites in the structure's order.", "Spin–orbit coupling is left out, which can move the gradients at and beside W. In our tests it moved some heavy elements' by next to nothing, and Bi's in Bi₂Se₃ by over half.", "We haven't compared a gradient at W with measurement, so the known error doesn't cover it."], "structure": {"cell": {"a": 8.841, "b": 5.108, "c": 13.314, "beta": 102.8}, "sites": [["V", "8f", 0.1108, 0.0844, 0.0825], ["V", "8f", 0.2229, 0.0825, 0.4175], ["W", "8f", 0.0527, 0.4169, 0.9095], ["Zn", "4e", 0, 0.9485, 0.25], ["Zn", "8f", 0.1832, 0.3998, 0.2505], ["C", "4c", 0.25, 0.25, 0], ["C", "8f", 0.0848, 0.246, 0.5]], "relaxed_in": "r²SCAN", "starting_structure": "a calculated one from the Open Quantum Materials Database"}, "values": {"sites": {"V1": {"Vzz_1e21_V_per_m2": 1.13, "asymmetry": 0.14, "Vzz_axis": "at 79° to its shortest bond (to C)", "isotope": "51V", "quadrupole_coupling_size_MHz": 1.42, "highest_NQR_line_MHz": 0.303}, "V2": {"Vzz_1e21_V_per_m2": 1.16, "asymmetry": 0.12, "Vzz_axis": "at 79° to its shortest bond (to C)", "isotope": "51V", "quadrupole_coupling_size_MHz": 1.45, "highest_NQR_line_MHz": 0.311}, "W": {"Vzz_1e21_V_per_m2": 12.4, "asymmetry": 0.05}, "Zn1": {"Vzz_1e21_V_per_m2": -6.57, "asymmetry": 0.35, "isotope": "67Zn", "quadrupole_coupling_size_MHz": 19.4, "highest_NQR_line_MHz": 5.68}, "Zn2": {"Vzz_1e21_V_per_m2": -6.63, "asymmetry": 0.38, "isotope": "67Zn", "quadrupole_coupling_size_MHz": 19.6, "highest_NQR_line_MHz": 5.72}, "C1": {"Vzz_1e21_V_per_m2": 0.14, "asymmetry": 0.67}, "C2": {"Vzz_1e21_V_per_m2": 0.17, "asymmetry": 0.45}}}, "ground_state": {"method": "r²SCAN", "program": "dft", "energy_above_hull_meV_per_atom": 99, "magnetic_order": "none"}, "notes_on_the_results": {"notes": ["By Löwdin's projections, V1's d orbitals hold 4.00 electrons, and dxy + dx²−y² − (dxz + dyz)/2 − dz² is −0.04, with z along the axis of Vzz; V2's d orbitals hold 4.00 electrons, and dxy + dx²−y² − (dxz + dyz)/2 − dz² is −0.04, with z along the axis of Vzz. These counts move charge from anions to cations, so they compare only between sites with like neighbours, and to about 0.03 electron. A positive imbalance makes Vzz more positive, but uneven p orbitals, which aren't counted, often outweigh it.", "At W, Zn1, Zn2, C1 and C2, a coarser mesh of k-points may change the gradient by up to a quarter, or by 0.04 × 10²¹ V/m² where it is small."]}, "run_times": {"this_property": ["r²SCAN single point with electric field gradients, 2 runs (24 atoms): 30 s (297 k-points) and 48 s (676 k-points) on 16 vCPUs (Intel Xeon).", "r²SCAN single point (24 atoms, 297 k-points): 55 s on 16 vCPUs (Intel Xeon).", "Together these used 35 vCPU-minutes."]}}